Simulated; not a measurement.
{"formula": "Ca8ZnCo3Si8O28", "space_group": "P-4", "property": "orbital make-up of the electronic states", "method": {"name": "r²SCAN+U (U = 2.3 eV on Co), with Löwdin's projections of the states", "program": "our DFT code", "known_error": "In our tests on eleven compounds of Cr to Ni, VASP's U, which acts on other orbitals than our DFT code's, gave the d states 1 to 9 points more of the valence edge, in one made the lowest empty state another band's, and moved the d states' centre up by up to 0.4 eV and the anion's p down by up to 0.6 in the five where those were compared, while another choice of orbitals often changes a share by 10 to 60% of itself."}, "notes": ["Our DFT code projects the states on free atoms' orbitals, made orthogonal by Löwdin's method, and our own script averages over energy, so counts and shares are approximate.", "A shell's centre is the mean energy of the middle 80% of its filled states, over all its element's atoms, and its marks are the means around their 10% and 90% points. Its count includes its share of the bonds, so a formally empty shell has one too.", "What a shell has below the lowest energy that is counted, as in the 2s bands of N, O and F, is left out, so its count can be short.", "In our tests against measurement (in arXiv:1505.05245 and arXiv:2007.11150), r²SCAN put the d states of Zn and Cd 1.6 to 3.2 eV too high.", "Energies are from the valence-band top, and states are counted down to −12 eV, or −17 for Zn 3d. A shell may have gaps between its marks, so its centre is a mean and needn't be a level. Weight in a distant band can pull a mark far out, and the centre too.", "The U lowers the filled states of the shell that it acts on and raises the empty ones, so these figures depend on its size.", "The shares of the highest filled and the lowest empty state are means over any states that are degenerate with them. Those within 0.3 eV can differ, since a flatter band nearby can outweigh that state.", "The empty d shell of Ca is projected on for the shares, and not for the counts.", "The d shell of Ca is wide enough to take in part of the neighbours' states, so its weight in the filled states can be too high.", "The remaining notes are on the crystal's structure and ground state.", "In our tests on oxides, the gap in r²SCAN with a U missed measured ones by 0.5 eV on average, and was about as often too wide as too narrow.", "r²SCAN+U can choose the wrong magnetic order, or give one to a crystal that really has none."], "caution": "Some of these results are doubtful; see the notes after them.", "values": {"filled_shells": {"Zn 3d": {"electrons_per_atom": 9.9, "centre_eV": -4.57, "lower_mark_eV": -6.0, "upper_mark_eV": -2.0}, "Co 3d": {"electrons_per_atom": 7.2, "centre_eV": -2.28, "lower_mark_eV": -5.3, "upper_mark_eV": -0.2}, "Si 3p": {"electrons_per_atom": 0.9, "centre_eV": -5.08, "lower_mark_eV": -7.4, "upper_mark_eV": -2.8}, "O 2p": {"electrons_per_atom": 5.2, "centre_eV": -3.56, "lower_mark_eV": -6.3, "upper_mark_eV": -1.6}}, "shares_within_0.3_eV_of_the_valence_band_top_percent": {"Co 3d": 79, "O 2p": 18, "Ca 3d": 1, "the rest": 1}, "shares_within_0.3_eV_of_the_conduction_band_bottom_percent": {"Ca 3d": 10, "O 2p": 6, "Si 3p": 1, "the rest": 82}, "shares_of_the_highest_filled_state_percent": {"Co 3d": 73, "O 2p": 25, "Ca 3d": 1, "the rest": 1}, "shares_of_the_lowest_empty_state_percent": {"Ca 3d": 8, "O 2p": 4, "Si 3p": 1, "the rest": 87}, "other_spins_edge_below_the_valence_band_top_eV": 0.04, "other_spins_edge_above_the_conduction_band_bottom_eV": 0.02, "top_and_bottom_have_opposite_spins": true}, "structure": {"cell": {"a": 11.067, "c": 5.001}, "sites": [["Ca", "4h", 0.0811, 0.2497, 0.4976], ["Ca", "4h", 0.2502, 0.5813, 0.5005], ["Zn", "1a", 0, 0, 0], ["Co", "1c", 0.5, 0.5, 0], ["Co", "2g", 0, 0.5, -0.0007], ["Si", "4h", 0.109, 0.7507, 0.0675], ["Si", "4h", 0.2499, 0.3907, 0.9297], ["O", "4h", 0.0518, 0.6347, 0.2223], ["O", "4h", 0.0515, 0.8668, 0.221], ["O", "4h", 0.1079, 0.75, 0.748], ["O", "4h", 0.1342, 0.4481, 0.7747], ["O", "4h", 0.2491, 0.2497, 0.8155], ["O", "4h", 0.25, 0.3931, 0.249], ["O", "4h", 0.3663, 0.4469, 0.7749]], "relaxed_in": "r²SCAN+U (U = 2.3 eV on Co)", "starting_structure": "a calculated one from the Materials Project"}, "ground_state": {"method": "r²SCAN+U", "program": "our DFT code", "energy_above_hull_meV_per_atom": 13, "magnetic_order": "ferrimagnetic", "kind_of_order_is_decided_in_this_method": false}, "notes_on_the_results": {"notes": ["The rest of the states lies in shells that aren't named, such as most elements' outer s, or in no orbital, as between the atoms. At the conduction-band bottom it is so large that the named shells are a poor description. Most metals' empty p shells aren't projected on, so their neighbours' counts and shares take in part of that weight.", "The remaining notes are on the crystal's structure and ground state.", "The magnetic order is undecided, since the lowest states are too close to rank with confidence.", "The electrons with a U may settle in several states, and this is the lowest that a search found in this cell."]}, "run_times": {"this_property": ["Our DFT code, r²SCAN+U single point with density of states, 2 runs (48 atoms, 45 k-points, 275-point k-mesh for the density of states, spin-polarised): 4.7 to 4.8 min each on 16 vCPUs (AMD EPYC).", "Of these, the runs added for the analysis of the shells (methods run: r²SCAN+U) used 75 vCPU-minutes.", "Of these, the runs added for the analysis of the band edges (methods run: r²SCAN+U) used 77 vCPU-minutes.", "A calculation may also rest on runs that weren't added for it."]}}